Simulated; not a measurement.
{"material": "P6₃/mmc Ti₃SiC₂(10-12) on Fm-3m NdSb(100)", "family": "joints between two conductors", "design": {"substrate": "NdSb", "film": "Ti3SiC2", "fit": 1}, "method": "One abrupt interface between two stoichiometric slabs in vacuum, at 0 K, with the film strained to the substrate. Indices are on the axes of each space group's standard setting. Each crystal was relaxed beforehand in r²SCAN+rVV10 in VASP. The learned potential PET-MAD ranked its faces and endings, and with D3 chose the arrangement, and but for magnetic metals and some other magnets set the film's thinning and inner displacements and each slab's far face, which DFT holds as they are. r²SCAN+rVV10 in our DFT code (PAW, 480 eV, dipole correction) relaxed up to 6 Å on each side of the interface, and the same atoms of each slab alone, for up to three pairs of endings. The values are those of the pair with the highest work of separation less the cost of its two cuts, which is the potential's less what the bare slabs gain in DFT.", "check_against_measurements": {"summary": "The works were compared with published values for 30 pairs. The 6 pairs of solid elements, whose values rest on estimated surface energies, were 0.27 J/m² off (root mean square), but the 24 of a metal on a carbide, nitride or boride, mostly measured as liquid drops and then raised by 28% (the median by which the solid metals' calculated surface energies exceed their liquids' measured surface tensions), were 1.3 J/m² too high on average, and their differences hardly beat predicting none (1.15 against 1.26 J/m²). The work functions of 41 faces, nearly all of elements, were 0.31 eV off, and 0.11 eV too low on average. Works between other compounds, and the distance, are unchecked. About a fifth of the library was added after this comparison: most of its magnets, ordered alloys and semimetals, every crystal of over 24 atoms, and those with Pr, Nd or a noble gas.", "properties": {"work of separation": {"bar": "missed, with an error in a change of 1.18 J/m², against a bar of 0.45 and 1.44 for predicting no change", "least_change_taken_as_resolved": "1.45 J/m²"}, "contact potential": {"bar": "missed, with an error in a change of 0.41 eV, against a bar of 0.30 and 0.82 for predicting no change", "least_change_taken_as_resolved": "0.45 eV"}}}, "warnings": ["The 4f electrons of Nd are held in the core, as for a trivalent atom, by pslibrary's PAW files with an added f projector that was set by agreement with VASP.", "Nothing tests how far the two crystals would react in time, or whether this interface could be grown. Other faces, endings or oxygen contents can give very different values."], "caution": "Some of these results are doubtful; see the notes after them.", "substrate": {"formula": "NdSb", "space_group": "Fm-3m", "lattice_lengths_A": [6.386, 6.386, 6.386], "face": "(100)", "cells_in_the_ending": 1, "outer_planes_before_relaxing": "NdSb, NdSb at 3.2 Å", "on_the_relaxed_bare_face": "each element's outermost atom lies at a depth of 0.0 Å for Sb and 0.2 Å for Nd", "bare_work_function_eV": 3.98}, "film": {"formula": "Ti3SiC2", "space_group": "P6_3/mmc", "lattice_lengths_A": [3.066, 3.066, 17.651], "face": "(10-12)", "cells_in_the_ending": 1, "outer_planes_before_relaxing": "SiC, Ti at 0.3 Å, C at 0.8 Å, Ti₃ at 1.3 Å (the cut goes through a plane of TiSi₂C₂, and leaves it partly filled, with SiC)", "on_the_relaxed_bare_face": "each element's outermost atom lies at a depth of 0.0 Å for C, 0.1 Å for Si and 0.2 Å for Ti", "note": "The lattice lengths are the unstrained crystal's, and the bare levels the strained film's.", "bare_work_function_eV": 4.54}, "fit": "2 cells of Ti₃SiC₂(10-12) on 6 of NdSb(100), with [1-210] along [001], in 122.4 Å² and 168 atoms; the film is strained by +4.1% and +3.9% in the plane and −2.1% along its normal", "values": {"work_of_separation_J_per_m2": 1.52, "shortest_distance_across_A": 2.15, "contact_potential_eV": 0.56}, "standard_errors": {}, "definitions": {"work_of_separation_J_per_m2": "The energy to part the interface into two relaxed slabs, with the film still strained.", "shortest_distance_across_A": "The shortest distance between an atom of the substrate and one of the film.", "contact_potential_eV": "The film's work function less the substrate's, on the bare faces that join."}, "search": ["the learned potential PET-MAD, with D3's dispersion, relaxed 32 placings of 2 pairs of endings, and has a work of separation of 1.71 J/m² for this one", "NdSb ends, before relaxing and in one cell of its face, in NdSb, NdSb at 3.2 Å", "Ti₃SiC₂ ends, before relaxing and in one cell of its face, in SiC, Ti at 0.3 Å, C at 0.8 Å, Ti₃ at 1.3 Å (the cut goes through a plane of TiSi₂C₂, and leaves it partly filled, with SiC)", "the potential has no spin, and was given La in place of Nd"], "other_endings": ["in the same DFT with Ti₃SiC₂ ending in Ti, TiSiC at 1.2 Å, C at 1.9 Å, Ti₃ at 2.4 Å (the cut goes through a plane of Ti₃, and leaves it partly filled, with Ti), which ranks 0.50 J/m² behind: contact potential −0.59 eV and work of separation 0.89 J/m², with a bare work function of 3.39 eV for Ti₃SiC₂ and Ti–Sb nearest across (its joined cell's furthest atom, of Nd, moved 0.52 Å)"], "bonding": "shortest distance across 2.15 Å (C–Sb, the film's atom first); contacts within 1.17 times their covalent radii and 0.7 Å of both atoms' shortest: C–Sb 2.5 per nm² at 2.15–2.33 Å, C–Nd 3.3 per nm² at 2.32–2.74 Å, Si–Sb 0.8 per nm² at 2.69 Å, Ti–Sb 7.4 per nm² at 2.95–3.43 Å, Si–Nd 1.6 per nm² at 2.99–3.35 Å, Ti–Nd 4.1 per nm² at 3.33–3.73 Å", "structure": {"cell_A": [[4.516, 4.516, 0.0], [-13.548, 13.548, 0.0], [0.0, 0.0, 38.4]], "symbols": "Nd Sb Nd Sb Nd Sb Nd Sb Nd Sb Nd Sb Nd Sb Nd Sb Nd Sb Nd Sb Nd Sb Nd Sb Nd Sb Nd Sb Nd Sb Nd Sb Nd Sb Nd Sb Nd Sb Nd Sb Nd Sb Nd Sb Nd Sb Nd Sb C Si Ti C Ti Ti Ti Ti C Ti C Si Si C Ti C Ti Ti Ti Ti C Ti C Si Si C Ti C Ti Ti Ti Ti C Ti C Si Si C Ti C Ti Ti Ti Ti C Ti C Si Si C Ti C Ti Ti Ti Ti C Ti Si C C Si Ti C Ti Ti Ti Ti C Ti C Si Si C Ti C Ti Ti Ti Ti C Ti C Si Si C Ti C Ti Ti Ti Ti C Ti C Si Si C Ti C Ti Ti Ti Ti C Ti C Si Si C Ti C Ti Ti Ti Ti C Ti Si C", "substrate_atoms": 48, "positions_from_the_learned_potential_A": [[-6.77, 11.31, 7.52], [-9.04, 9.05, 7.36], [-9.03, 9.04, 10.68], [-6.78, 11.3, 10.7], [-6.74, 11.27, 14.08], [-9.02, 9.04, 14.11], [-8.98, 9.08, 17.44], [-6.72, 11.3, 17.55], [-11.29, 11.31, 7.52], [-9.04, 13.56, 7.36], [-9.03, 13.56, 10.68], [-11.29, 11.3, 10.7], [-6.82, 15.76, 13.9], [-9.06, 13.51, 13.85], [-9.37, 13.07, 16.99], [-7.34, 15.64, 17.18], [-2.26, 6.79, 7.52], [-4.52, 4.53, 7.36], [-4.52, 4.53, 10.68], [-2.26, 6.79, 10.7], [-2.23, 6.81, 13.89], [-4.52, 4.56, 13.86], [-4.61, 4.82, 17.0], [-2.09, 6.81, 17.47], [-6.77, 6.79, 7.52], [-4.52, 9.05, 7.36], [-4.52, 9.04, 10.68], [-6.78, 6.79, 10.7], [-6.78, 6.81, 13.87], [-4.47, 9.02, 14.23], [-4.44, 9.15, 17.63], [-6.69, 6.88, 18.36], [2.26, 2.28, 7.52], [-0.0, 0.02, 7.36], [-0.0, 0.01, 10.68], [2.25, 2.27, 10.7], [-11.28, 15.78, 13.88], [4.5, 4.52, 13.98], [-0.12, 0.2, 17.17], [-11.14, 15.67, 17.92], [-2.26, 2.28, 7.52], [-0.0, 4.53, 7.36], [-0.0, 4.53, 10.68], [-2.26, 2.27, 10.7], [-2.24, 2.29, 13.85], [0.02, 4.54, 13.9], [0.32, 4.33, 17.03], [-2.41, 2.56, 17.02], [0.35, 4.42, 31.04], [-8.61, 13.38, 30.55], [-8.24, 10.75, 30.75], [-6.2, 10.97, 30.51], [-1.35, 3.86, 30.24], [-6.29, 8.81, 29.89], [1.47, 3.3, 29.88], [-11.12, 13.64, 29.7], [-4.1, 8.86, 29.59], [-4.32, 6.83, 29.05], [-0.24, 2.75, 28.78], [-9.35, 11.86, 28.57], [-1.52, 6.28, 28.69], [-10.7, 15.46, 28.8], [-6.63, 11.4, 28.44], [-6.8, 9.31, 27.96], [0.3, 4.47, 27.6], [-4.62, 9.39, 27.48], [1.04, 1.47, 27.52], [-9.56, 14.32, 27.35], [-2.41, 9.43, 27.06], [-2.62, 7.38, 26.53], [1.44, 3.33, 26.3], [-7.74, 12.5, 26.28], [-2.11, 4.62, 26.33], [-11.27, 13.77, 26.21], [-4.96, 11.99, 25.99], [-5.16, 9.94, 25.49], [-0.27, 2.78, 25.18], [-5.2, 7.71, 25.02], [-10.85, 15.61, 25.02], [-7.88, 14.89, 24.87], [-2.99, 7.74, 24.56], [-3.18, 5.68, 24.08], [3.12, 3.89, 23.84], [-8.31, 10.85, 23.85], [-0.41, 5.18, 23.87], [-9.58, 14.34, 23.75], [-5.53, 10.3, 23.51], [-5.75, 8.25, 22.95], [1.38, 3.38, 22.68], [-3.53, 8.27, 22.54], [-11.44, 13.92, 22.52], [-8.44, 13.22, 22.45], [-1.35, 8.33, 22.09], [-1.46, 6.21, 21.65], [-10.99, 15.74, 21.35], [-6.43, 11.63, 21.42], [-1.19, 3.41, 21.62], [-10.15, 12.64, 21.27], [-3.81, 10.82, 20.96], [-4.06, 8.8, 20.34], [0.76, 1.75, 20.29], [-4.06, 6.55, 20.13], [-9.67, 14.45, 20.21], [-6.81, 13.81, 19.86], [-1.89, 6.62, 19.7], [-2.09, 4.51, 19.31], [0.39, 4.36, 20.09], [-8.51, 13.26, 19.11], [-1.91, 2.16, 31.04], [-10.87, 11.12, 30.55], [-5.98, 13.01, 30.75], [-8.46, 8.71, 30.51], [0.91, 6.12, 30.24], [-4.04, 11.07, 29.89], [-0.79, 1.04, 29.88], [-8.87, 15.89, 29.7], [-6.35, 6.6, 29.59], [-2.07, 9.09, 29.05], [2.02, 5.01, 28.78], [-7.09, 14.12, 28.57], [-3.78, 4.02, 28.69], [-12.95, 13.21, 28.8], [-8.89, 9.14, 28.44], [-4.54, 11.57, 27.96], [-1.96, 2.21, 27.6], [-6.88, 7.13, 27.48], [3.29, 3.73, 27.52], [-11.81, 12.06, 27.35], [-4.67, 7.18, 27.06], [-4.88, 5.12, 26.53], [-0.82, 1.07, 26.3], [-10.0, 10.24, 26.28], [0.15, 6.88, 26.33], [-9.01, 16.03, 26.21], [-7.22, 9.74, 25.99], [-7.42, 7.68, 25.49], [1.99, 5.04, 25.18], [-2.94, 9.96, 25.02], [-13.1, 13.35, 25.02], [-10.14, 12.63, 24.87], [-5.25, 5.48, 24.56], [-0.93, 7.94, 24.08], [0.87, 1.65, 23.84], [-6.05, 13.02, 23.69], [-2.69, 2.93, 23.89], [-11.83, 12.07, 23.74], [-7.8, 8.06, 23.49], [-3.47, 10.49, 22.97], [-0.8, 1.05, 22.7], [-5.79, 6.02, 22.57], [-9.16, 16.21, 22.52], [-10.68, 10.94, 22.43], [-3.58, 6.1, 22.09], [-3.8, 4.03, 21.65], [-13.22, 13.47, 21.26], [-8.95, 9.01, 21.22], [1.33, 5.93, 21.63], [-7.87, 14.97, 21.23], [-6.09, 8.58, 20.95], [-6.27, 6.51, 20.56], [3.0, 3.96, 20.28], [-1.81, 8.81, 20.13], [-11.85, 12.17, 20.11], [-8.93, 11.53, 19.95], [-4.18, 4.4, 19.57], [0.22, 6.83, 19.31], [-1.7, 1.9, 19.52], [-10.42, 10.89, 18.77]], "relaxed_positions_A": [[-6.77, 11.31, 7.52], [-9.04, 9.05, 7.36], [-9.03, 9.04, 10.68], [-6.78, 11.3, 10.7], [-6.75, 11.28, 14.0], [-9.02, 9.03, 14.02], [-8.98, 9.13, 17.29], [-6.7, 11.33, 17.38], [-11.29, 11.31, 7.52], [-9.04, 13.56, 7.36], [-9.03, 13.56, 10.68], [-11.29, 11.3, 10.7], [-6.81, 15.75, 13.84], [-9.06, 13.51, 13.78], [-9.36, 13.12, 16.88], [-7.28, 15.66, 17.01], [-2.26, 6.79, 7.52], [-4.52, 4.53, 7.36], [-4.52, 4.53, 10.68], [-2.26, 6.79, 10.7], [-2.25, 6.83, 13.83], [-4.51, 4.56, 13.83], [-4.61, 4.81, 16.95], [-2.11, 6.82, 17.35], [-6.77, 6.79, 7.52], [-4.52, 9.05, 7.36], [-4.52, 9.04, 10.68], [-6.78, 6.79, 10.7], [-6.77, 6.8, 13.83], [-4.49, 9.04, 14.1], [-4.44, 9.16, 17.55], [-6.7, 6.89, 18.17], [2.26, 2.28, 7.52], [-0.0, 0.02, 7.36], [-0.0, 0.01, 10.68], [2.25, 2.27, 10.7], [-11.28, 15.8, 13.85], [4.52, 4.51, 13.93], [-0.11, 0.16, 17.1], [-11.15, 15.69, 17.73], [-2.26, 2.28, 7.52], [-0.0, 4.53, 7.36], [-0.0, 4.53, 10.68], [-2.26, 2.27, 10.7], [-2.24, 2.28, 13.82], [0.02, 4.54, 13.82], [0.3, 4.36, 16.9], [-2.39, 2.55, 16.95], [0.33, 4.43, 30.95], [-8.63, 13.38, 30.46], [-8.26, 10.76, 30.67], [-6.21, 10.97, 30.42], [-1.37, 3.87, 30.15], [-6.31, 8.81, 29.81], [1.46, 3.3, 29.79], [-11.14, 13.64, 29.61], [-4.11, 8.87, 29.5], [-4.34, 6.83, 28.96], [-0.25, 2.75, 28.69], [-9.37, 11.87, 28.48], [-1.53, 6.28, 28.61], [-10.71, 15.47, 28.71], [-6.64, 11.4, 28.35], [-6.82, 9.32, 27.87], [0.28, 4.47, 27.52], [-4.63, 9.39, 27.39], [1.02, 1.48, 27.43], [-9.57, 14.32, 27.27], [-2.43, 9.44, 26.97], [-2.63, 7.38, 26.44], [1.43, 3.34, 26.22], [-7.76, 12.51, 26.19], [-2.13, 4.63, 26.25], [-11.28, 13.77, 26.12], [-4.98, 12.0, 25.9], [-5.17, 9.94, 25.4], [-0.28, 2.79, 25.09], [-5.22, 7.71, 24.94], [-10.86, 15.61, 24.94], [-7.89, 14.89, 24.78], [-3.0, 7.74, 24.47], [-3.2, 5.69, 23.98], [3.11, 3.9, 23.75], [-8.34, 10.81, 23.72], [-0.43, 5.18, 23.76], [-9.59, 14.34, 23.65], [-5.53, 10.28, 23.39], [-5.74, 8.24, 22.86], [1.39, 3.36, 22.58], [-3.52, 8.26, 22.45], [-11.44, 13.92, 22.44], [-8.46, 13.23, 22.34], [-1.36, 8.34, 21.98], [-1.47, 6.21, 21.54], [-10.99, 15.73, 21.24], [-6.42, 11.63, 21.31], [-1.15, 3.45, 21.49], [-10.16, 12.65, 21.15], [-3.81, 10.82, 20.86], [-4.07, 8.8, 20.23], [0.77, 1.73, 20.17], [-4.08, 6.56, 20.01], [-9.68, 14.45, 20.08], [-6.78, 13.79, 19.77], [-1.88, 6.62, 19.6], [-2.11, 4.51, 19.19], [0.4, 4.34, 19.89], [-8.48, 13.25, 19.02], [-1.93, 2.17, 30.95], [-10.88, 11.12, 30.46], [-6.0, 13.02, 30.67], [-8.47, 8.71, 30.42], [0.89, 6.12, 30.15], [-4.05, 11.07, 29.81], [-0.8, 1.04, 29.79], [-8.88, 15.9, 29.61], [-6.37, 6.61, 29.5], [-2.08, 9.09, 28.96], [2.0, 5.01, 28.69], [-7.11, 14.12, 28.48], [-3.79, 4.03, 28.61], [-12.97, 13.21, 28.71], [-8.9, 9.14, 28.35], [-4.56, 11.57, 27.87], [-1.97, 2.22, 27.52], [-6.89, 7.13, 27.39], [3.28, 3.73, 27.43], [-11.83, 12.06, 27.27], [-4.69, 7.18, 26.97], [-4.89, 5.12, 26.44], [-0.83, 1.08, 26.22], [-10.01, 10.25, 26.19], [0.13, 6.88, 26.25], [-9.02, 16.03, 26.12], [-7.23, 9.74, 25.9], [-7.43, 7.68, 25.4], [1.98, 5.05, 25.09], [-2.96, 9.97, 24.94], [-13.12, 13.36, 24.94], [-10.15, 12.63, 24.78], [-5.26, 5.48, 24.47], [-0.94, 7.94, 23.98], [0.86, 1.65, 23.75], [-6.05, 13.03, 23.64], [-2.72, 2.95, 23.84], [-11.85, 12.08, 23.64], [-7.8, 8.04, 23.4], [-3.47, 10.48, 22.88], [-0.82, 1.06, 22.59], [-5.79, 6.02, 22.46], [-9.17, 16.2, 22.44], [-10.7, 10.95, 22.32], [-3.6, 6.1, 21.98], [-3.79, 4.01, 21.54], [-13.23, 13.46, 21.19], [-8.93, 9.01, 21.11], [1.28, 5.89, 21.49], [-7.88, 14.97, 21.11], [-6.1, 8.57, 20.84], [-6.28, 6.52, 20.43], [3.01, 3.94, 20.16], [-1.82, 8.82, 20.01], [-11.88, 12.17, 19.99], [-8.94, 11.53, 19.85], [-4.21, 4.42, 19.46], [0.21, 6.84, 19.19], [-1.71, 1.9, 19.48], [-10.45, 10.91, 18.68]], "largest_force_eV_per_A": 0.076}, "notes_on_the_results": {"warnings": ["NdSb has few states at its Fermi level, which its faces, strain or doping can therefore move, and it's calculated without spin–orbit coupling.", "The joined cell has rearranged, moving an atom of Si in Ti₃SiC₂ by 1.2 Å, and another search could end elsewhere."]}, "run_times": ["structure search with the learned potential PET-MAD and D3 (168 atoms): 351 s on 16 vCPUs (AMD EPYC).", "r²SCAN+rVV10 relaxation of a slab in our DFT code, 5 runs (48 to 168 atoms): 168 to 1,712 s each on 16 vCPUs (AMD EPYC, Intel Xeon).", "r²SCAN+rVV10 single point of a slab in our DFT code, 4 runs (120 to 168 atoms): 129 to 681 s each on 60 vCPUs (Intel Xeon).", "r²SCAN+rVV10 single point of a slab in our DFT code (48 atoms): 144 s on 16 vCPUs (AMD EPYC)."]}